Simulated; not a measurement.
{"formula": "LaMg14Ni", "space_group": "Amm2", "property": "Bader charges", "method": {"name": "r²SCAN, with Bader's analysis of the density", "program": "our DFT code", "known_error": "In our tests on over 100 crystals, our DFT code's and VASP's mean charges of an element differed by 0.01 e in the median, and by about 0.3 e at most, in perchlorates, where our DFT code's match a calculation with all the electrons."}, "notes": ["A Bader charge is not an oxidation state: in a salt it's usually smaller, and in an alloy it also counts how the atoms share the space.", "Our own script averages the atoms' charges, and gives any maximum of the density on a bond between two like atoms of a non-metal or metalloid to those atoms.", "Electrons between the atoms, as in an electride, count as an atom's unless the density has a maximum there."], "caution": "Some of these results are doubtful; see the notes after them.", "values": {"mean_charges_e": {"La": 0.55, "Mg": null, "Ni": -3.62}, "mean_basin_volumes_Å3": {"La": 29.6, "Mg": 19.7, "Ni": 46.9}, "electrons_outside_the_atoms_per_formula_unit": null}, "structure": {"cell": {"a": 10.229, "b": 6.081, "c": 11.806}, "sites": [["La", "2a", 0, 0, 0], ["Mg", "2b", 0.5, 0, 0.0257], ["Mg", "2b", 0.5, 0, 0.5164], ["Mg", "4c", 0.2019, 0, 0.3887], ["Mg", "4c", 0.268, 0, 0.8589], ["Mg", "4d", 0, 0.2374, 0.7464], ["Mg", "4e", 0.5, 0.2448, 0.2703], ["Mg", "8f", 0.2515, 0.2464, 0.6178], ["Ni", "2a", 0, 0, 0.5523]], "relaxed_in": "r²SCAN", "starting_structure": "a calculated one from the Alexandria database"}, "ground_state": {"method": "r²SCAN", "program": "our DFT code", "energy_above_hull_meV_per_atom": 118, "magnetic_order": "none"}, "notes_on_the_results": {"notes": ["The density has maxima away from the nuclei, whose 1.45 electrons per formula unit belong to no atom.", "Some are so faint that a small change of the density could remove them. Mg has +0.32 e with them and about +0.22 without, so its charge is not settled.", "The basins leave out 4% of the cell, where the density is under 0.001 electrons per bohr³ or belongs to no atom.", "The remaining notes are on the crystal's structure and ground state.", "Learned potentials relaxed some other structures of this formula and put them higher, and DFT didn't calculate them, so one may still be lower."]}, "run_times": {"this_property": ["Our DFT code, r²SCAN single point with Bader charges (16 atoms, 648 k-points): 2.0 min on 16 vCPUs (Intel Xeon)."]}}